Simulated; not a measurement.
{"formula": "Ca3Mn2Si3O12", "space_group": "I4_1/a", "property": "orbital make-up of the electronic states", "method": {"name": "r²SCAN+U (U = 1.7 eV on Mn), with Löwdin's projections of the states", "program": "our DFT code", "known_error": "In our tests on eleven compounds of Cr to Ni, VASP's U, which acts on other orbitals than our DFT code's, gave the d states 1 to 9 points more of the valence edge, in one made the lowest empty state another band's, and moved the d states' centre up by up to 0.4 eV and the anion's p down by up to 0.6 in the five where those were compared, while another choice of orbitals often changes a share by 10 to 60% of itself."}, "notes": ["Our DFT code projects the states on free atoms' orbitals, made orthogonal by Löwdin's method, and our own script averages over energy, so counts and shares are approximate.", "A shell's centre is the mean energy of the middle 80% of its filled states, over all its element's atoms, and its marks are the means around their 10% and 90% points. Its count includes its share of the bonds, so a formally empty shell has one too.", "What a shell has below the lowest energy that is counted, as in the 2s bands of N, O and F, is left out, so its count can be short.", "Energies are from the valence-band top, and states are counted down to −12 eV. A shell may have gaps between its marks, so its centre is a mean and needn't be a level. Weight in a distant band can pull a mark far out, and the centre too.", "The U lowers the filled states of the shell that it acts on and raises the empty ones, so these figures depend on its size.", "The shares of the highest filled and the lowest empty state are means over any states that are degenerate with them. Those within 0.3 eV can differ, since a flatter band nearby can outweigh that state.", "The rest of the states lies in shells that aren't named, such as most elements' outer s, or in no orbital, as between the atoms. Most metals' empty p shells aren't projected on, so their neighbours' counts and shares take in part of that weight.", "The empty d shell of Ca is projected on for the shares, and not for the counts.", "The d shell of Ca is wide enough to take in part of the neighbours' states, so its weight in the filled states can be too high.", "The remaining notes are on the crystal's structure and ground state.", "In our tests on oxides, the gap in r²SCAN with a U missed measured ones by 0.5 eV on average, and was about as often too wide as too narrow.", "r²SCAN+U can choose the wrong magnetic order, or give one to a crystal that really has none.", "With a U, an order of the d orbitals can distort a crystal far more than it really does."], "caution": "The crystal's structure or ground state is in some doubt; see the notes after the results.", "structure": {"origin_choice": 2, "cell": {"a": 12.058, "c": 12.099}, "sites": [["Ca", "8e", 0, 0.25, 0.3726], ["Ca", "16f", 0.1251, 0.0025, 0.7502], ["Mn", "8c", 0, 0, 0], ["Mn", "8d", 0, 0, 0.5], ["Si", "4a", 0, 0.25, 0.125], ["Si", "4b", 0, 0.25, 0.625], ["Si", "16f", 0.1251, 0.4959, 0.7588], ["O", "16f", 0.0377, 0.4478, 0.8534], ["O", "16f", 0.0411, 0.0469, 0.3337], ["O", "16f", 0.0447, 0.1528, 0.0407], ["O", "16f", 0.0501, 0.3434, 0.5386], ["O", "16f", 0.1472, 0.0424, 0.5418], ["O", "16f", 0.1658, 0.4638, 0.0583]], "relaxed_in": "r²SCAN+U (U = 1.7 eV on Mn)", "starting_structure": "a calculated one from the Materials Project"}, "values": {"filled_shells": {"Mn 3d": {"electrons_per_atom": 4.9, "centre_eV": -3.78, "lower_mark_eV": -6.0, "upper_mark_eV": -1.0}, "Si 3p": {"electrons_per_atom": 0.9, "centre_eV": -5.04, "lower_mark_eV": -6.2, "upper_mark_eV": -2.8}, "O 2p": {"electrons_per_atom": 5.2, "centre_eV": -3.45, "lower_mark_eV": -6.2, "upper_mark_eV": -1.5}}, "shares_within_0.3_eV_of_the_valence_band_top_percent": {"O 2p": 52, "Mn 3d": 40, "Si 3p": 1, "Ca 3d": 1, "the rest": 5}, "shares_within_0.3_eV_of_the_conduction_band_bottom_percent": {"Mn 3d": 56, "O 2p": 34, "Si 3p": 2, "Ca 3d": 1, "the rest": 8}, "shares_of_the_highest_filled_state_percent": {"O 2p": 55, "Mn 3d": 38, "Si 3p": 1, "Ca 3d": 1, "the rest": 5}, "shares_of_the_lowest_empty_state_percent": {"Mn 3d": 58, "O 2p": 32, "Si 3p": 2, "the rest": 8}}, "ground_state": {"method": "r²SCAN+U", "program": "our DFT code", "energy_above_hull_meV_per_atom": 5, "magnetic_order": "antiferromagnetic"}, "notes_on_the_results": {"notes": ["The remaining notes are on the crystal's structure and ground state.", "The crystal's relaxation began in space group Ia-3d with 80 atoms in the primitive cell, and didn't keep that symmetry.", "The electrons with a U may settle in several states, and this is the lowest that a search found in this cell."]}, "run_times": {"this_property": ["Our DFT code, r²SCAN+U single point with density of states, 2 runs (80 atoms, 3×3×3 k-mesh, 7×7×7 k-mesh for the density of states, spin-polarised): 14 to 17 min each on 16 vCPUs (AMD EPYC).", "Of these, the runs added for the analysis of the shells (methods run: r²SCAN+U) used 3.8 vCPU-hours.", "Of these, the runs added for the analysis of the band edges (methods run: r²SCAN+U) used 4.6 vCPU-hours.", "A calculation may also rest on runs that weren't added for it."]}}